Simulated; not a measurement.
{"formula": "DyCrB4", "space_group": "Pbam", "property": "surface energy and work function", "of": {"face": "(1 0 0)", "termination": "B (out of DyCrB2), with B at 0.48 Å, DyCrB (out of DyCrB2) at 1.43 Å and B at 2.00 Å beneath it as cut"}, "method": {"name": "r²SCAN on a slab", "program": "our DFT code", "known_error": "In our r²SCAN tests on four faces of Fe and Ni, work functions were 0.25 to 1.0 eV too low, and Fe's mean surface energy matched measurement; other magnets' are untested."}, "notes": ["The slab was started in the crystal's magnetic order, and no other was tried at the face.", "The surface stress is rough: in our test on one face of a metal, it went from 0.8 to 1.9 N/m with the mesh and the thickness.", "The moments are sizes, for each element's outermost atoms, however deep those lie. Each is within a sphere whose radius is about 0.4 of its atom's shortest bond, so a change in that bond at the face changes the value by that alone.", "The cut isn't flat, but goes round some atoms.", "The cut breaks 50.5 Dy–B (2.62 to 2.74 Å), 15.1 Dy–Cr (3.06 to 3.08 Å), 10.1 B–B (1.79 to 1.83 Å) and 5.0 Dy–Dy (3.73 Å) bonds per nm², for the two new faces together.", "The slab is bare and stoichiometric. A learned potential (PET-OMat) chose its cut and starting positions, from which r²SCAN relaxed it. A reconstruction may have been missed, and no other thickness was tried.", "The remaining notes are on the crystal's structure and ground state.", "Dy is calculated as trivalent, with its 4f electrons held in the core, so their moment and levels are left out. Its PAW file is pslibrary's, regenerated with an added f projector that was set by agreement with VASP.", "r²SCAN can give a metal moments that are too large, or that the real one lacks, and can choose the wrong order."], "structure": {"cell": {"a": 5.935, "b": 11.476, "c": 3.453}, "sites": [["Dy", "4g", 0.1239, 0.1513, 0], ["Cr", "4g", 0.1262, 0.4173, 0], ["B", "4h", 0.0251, 0.6911, 0.5], ["B", "4h", 0.1132, 0.5465, 0.5], ["B", "4h", 0.1375, 0.9678, 0.5], ["B", "4h", 0.2178, 0.8154, 0.5]], "relaxed_in": "r²SCAN", "starting_structure": "a calculated one from the Materials Project", "slab": {"atoms": 48, "thickness_A": 11.9, "surface_cell": {"a": 3.45, "b": 11.48, "gamma": 90.0}}}, "values": {"surface_energy_J_per_m2": 3.16, "work_function_eV": 4.4, "tensile_surface_stress_averaged_over_directions_N_per_m": 1.0, "outer_atoms_move_out_from_slab_middle_A": {"B": -0.31}, "moment_within_spheres_of_topmost_atoms_μB": {"Cr": 1.2}, "their_moment_within_spheres_in_the_crystal_μB": {"Cr": 1.64}}, "ground_state": {"method": "r²SCAN", "program": "our DFT code", "energy_above_hull_meV_per_atom": 0, "magnetic_order_without_4f_moments": "antiferromagnetic"}, "run_times": {"this_property": ["The learned potential PET-OMat, first guess at the structure, which DFT may not use (24 atoms): 8 s on 4 vCPUs (AMD EPYC).", "The learned potential PET-OMat, screening and relaxations of candidate slabs, 4 runs: from 46 s (at most 96 atoms, 1 face) to 4.9 min (at most 96 atoms, 12 faces) on 16 vCPUs (AMD EPYC), summing to 9.2 min.", "Our DFT code, r²SCAN relaxation in a fixed cell, 3 runs (spin-polarised, cell with vacuum): from 62 s (24 atoms, 77 k-points, 7 steps) to 12 min (120 atoms, 16 k-points, 6 steps) on 16 vCPUs (AMD EPYC), summing to 15 min.", "Our DFT code, r²SCAN single point, 6 runs (spin-polarised): from 70 s (24 atoms, 880 k-points) to 14 min (120 atoms, 30 k-points, cell with vacuum) on 16 vCPUs (AMD EPYC), summing to 24 min.", "Together these used 13 vCPU-hours.", "These runs were for 3 cuts of its faces together."]}}